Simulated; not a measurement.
{"material": "Si₀.₀₉₃₇₅Ge₀.₈₁₂₅Sn₀.₀₉₃₇₅/Si₀.₃₄₃₇₅Ge₀.₆₅₆₂₅ on Ge(001)", "family": "junctions of silicon, germanium and tin", "design": {"substrate": "Ge", "face": "001", "first": "Si0.09375Ge0.8125Sn0.09375", "second": "Si0.34375Ge0.65625"}, "junction": "Si₀.₀₉₃₇₅Ge₀.₈₁₂₅Sn₀.₀₉₃₇₅/Si₀.₃₄₃₇₅Ge₀.₆₅₆₂₅ on Ge(001)", "substrate": "Ge", "face": "001", "method": "VASP. Each layer is strained to the substrate's lattice and relaxed in r²SCAN+rVV10. Its band edges are HSE06's, plus the shift that spin–orbit coupling gives the valence edge in r²SCAN. A superlattice of the two, relaxed in r²SCAN, lines them up. An alloy's conduction edge is the centre of its lowest unfolded valley. Its valence edge comes from the centre of its cell's three top levels, split again by the standard three-band formula, with its parents' calculated splitting under this strain and the cell's own strength of spin–orbit coupling.", "check_against_measurements": {"summary": "Against 19 measured junctions on (001), the barrier for holes missed by 0.10 eV on average, which passed narrowly. Most were measured by only one laboratory each, 17 have pure silicon as one side, and only three differ in tin, by up to 10%. The four barriers for electrons all join silicon to alloys with at most 35% germanium, so those in germanium-rich or tin alloys are unchecked, as are junctions of germanium with its tin alloys, the (110) face and the gaps.", "properties": {"barrier for holes": {"bar": "met", "least_change_taken_as_resolved": "0.2 eV"}, "barrier for electrons": {"bar": "missed, with only four measured junctions against the six needed, though those were 0.05 eV off on average", "least_change_taken_as_resolved": "0.2 eV"}}}, "limits": "The atoms are at rest and the interfaces abrupt. Each layer is taken as coherent and uniform, whether or not it could be grown so. This method's gaps are mostly too small, by up to about 0.3 eV in cubic III–V compounds, 0.5 in cubic II–VI ones and 0.9 in ZnO, so it can close a narrow gap that is really open. Against the centre of the top levels in cells of 256 atoms, in r²SCAN without spin–orbit coupling, an alloy's valence edge was mostly within 0.04 eV, but up to 0.12 too low in alloys of very unlike anions, whose highest, partly localised level lay up to 0.18 above it. The small cell also mixes the valleys, so the conduction edge can lie 0.3 eV above the cell's lowest level, and is then uncertain by about 0.1.", "definition": "A barrier is the step in energy that a carrier meets in passing from the first layer into the second, as the mean of the superlattice's two interfaces. For electrons it is the second layer's conduction edge less the first's, and for holes the first layer's valence edge less the second's.", "barriers_eV": {"HSE06": {"electrons": -0.163, "holes": 0.254}, "HSE06 with spin–orbit coupling": {"electrons": -0.163, "holes": 0.321}}, "alignment_as_calculated": "of type II, with electrons in the second layer and holes in the first, whose edges lie 0.42 eV apart, though its smaller barrier is near enough to zero for the method's error to change the type", "first_layer": {"material": "Si0.09375Ge0.8125Sn0.09375", "cell": "one special quasirandom structure of 32 atoms", "unstrained_a_by_Vegards_law_A": 5.713, "mean_strain_in_plane_percent": -1.1, "strain_along_growth_axis_percent": 0.92, "mean_tensile_stress_in_plane_GPa": -1.5, "mean_bond_lengths_A": {"Ge–Ge": 2.448, "Ge–Sn": 2.567, "Si–Ge": 2.418, "Si–Si": 2.368, "Sn–Sn": 2.697}, "band_gap_eV": {"HSE06": 0.681, "HSE06 with spin–orbit coupling": 0.58}, "HSE06_valleys_above_conduction_edge_eV": {"L": [0.0, 0.01, 0.0, 0.03], "Δ": [0.12, 0.13, 0.24], "Γ": [0.13], "X": [0.24, 0.27, 0.31]}, "splitting_of_top_two_valence_bands_from_its_parents_under_this_strain_eV": 0.089, "small_cells_own_highest_level_above_the_valence_edge_eV": 0.029, "structure_before_relaxing": {"cell_A": [[7.99, 0.0, 0.0], [0.0, 7.99, 0.0], [0.0, 0.0, 11.546]], "symbols": ["Ge", "Ge", "Ge", "Ge", "Ge", "Ge", "Ge", "Ge", "Ge", "Ge", "Ge", "Ge", "Ge", "Sn", "Ge", "Ge", "Si", "Ge", "Ge", "Ge", "Ge", "Ge", "Sn", "Ge", "Ge", "Si", "Ge", "Ge", "Ge", "Sn", "Ge", "Si"], "positions_A": [[0.0, 0.0, 0.722], [1.998, 0.0, 2.165], [1.998, 1.998, 3.608], [0.0, 1.998, 5.051], [0.0, 0.0, 6.494], [1.998, 0.0, 7.938], [1.998, 1.998, 9.381], [0.0, 1.998, 10.824], [0.0, 3.995, 0.722], [1.998, 3.995, 2.165], [1.998, 5.993, 3.608], [0.0, 5.993, 5.051], [0.0, 3.995, 6.494], [1.998, 3.995, 7.938], [1.998, 5.993, 9.381], [0.0, 5.993, 10.824], [3.995, 0.0, 0.722], [5.993, 0.0, 2.165], [5.993, 1.998, 3.608], [3.995, 1.998, 5.051], [3.995, 0.0, 6.494], [5.993, 0.0, 7.938], [5.993, 1.998, 9.381], [3.995, 1.998, 10.824], [3.995, 3.995, 0.722], [5.993, 3.995, 2.165], [5.993, 5.993, 3.608], [3.995, 5.993, 5.051], [3.995, 3.995, 6.494], [5.993, 3.995, 7.938], [5.993, 5.993, 9.381], [3.995, 5.993, 10.824]]}, "structure_after_relaxing": {"cell_A": [[7.99, 0.0, 0.0], [0.0, 7.99, 0.0], [0.0, 0.0, 11.531]], "symbols": ["Ge", "Ge", "Ge", "Ge", "Ge", "Ge", "Ge", "Ge", "Ge", "Ge", "Ge", "Ge", "Ge", "Sn", "Ge", "Ge", "Si", "Ge", "Ge", "Ge", "Ge", "Ge", "Sn", "Ge", "Ge", "Si", "Ge", "Ge", "Ge", "Sn", "Ge", "Si"], "positions_A": [[0.014, -0.014, 0.788], [2.031, -0.022, 2.149], [2.006, 1.971, 3.564], [-0.003, 1.958, 4.981], [0.012, -0.025, 6.473], [2.002, -0.008, 7.955], [2.004, 1.914, 9.472], [0.08, 1.978, 10.945], [-0.012, 4.015, 0.775], [2.003, 4.015, 2.182], [2.002, 6.017, 3.571], [0.013, 6.026, 4.96], [0.025, 4.009, 6.299], [2.006, 3.997, 7.94], [2.03, 6.073, 9.485], [-0.006, 6.022, 10.862], [3.983, -0.038, 0.763], [5.961, -0.006, 2.132], [5.984, 2.001, 3.542], [3.999, 1.961, 4.986], [3.982, -0.02, 6.468], [5.988, -0.086, 7.866], [5.989, 1.92, 9.449], [3.918, 1.951, 10.968], [4.008, 4.04, 0.752], [5.988, 4.0, 2.161], [5.988, 5.988, 3.55], [3.982, 6.022, 4.967], [3.97, 4.004, 6.293], [5.985, 4.09, 7.847], [5.957, 6.081, 9.471], [3.997, 6.048, 10.886]]}}, "second_layer": {"material": "Si0.34375Ge0.65625", "cell": "one special quasirandom structure of 32 atoms", "unstrained_a_by_Vegards_law_A": 5.575, "mean_strain_in_plane_percent": 1.35, "strain_along_growth_axis_percent": -1.18, "mean_tensile_stress_in_plane_GPa": 2.2, "mean_bond_lengths_A": {"Ge–Ge": 2.452, "Si–Ge": 2.415, "Si–Si": 2.376}, "band_gap_eV": {"HSE06": 0.772, "HSE06 with spin–orbit coupling": 0.737}, "HSE06_valleys_above_conduction_edge_eV": {"Δ": [0.27, 0.26, 0.0], "X": [0.38, 0.38, 0.14], "L": [0.29, 0.27, 0.27, 0.29], "Γ": [0.93]}, "splitting_of_top_two_valence_bands_from_its_parents_under_this_strain_eV": 0.14, "small_cells_own_highest_level_above_the_valence_edge_eV": -0.0, "structure_before_relaxing": {"cell_A": [[7.99, 0.0, 0.0], [0.0, 7.99, 0.0], [0.0, 0.0, 11.011]], "symbols": ["Ge", "Ge", "Ge", "Si", "Si", "Ge", "Ge", "Ge", "Ge", "Ge", "Si", "Ge", "Si", "Si", "Si", "Ge", "Ge", "Ge", "Ge", "Ge", "Si", "Si", "Ge", "Ge", "Ge", "Si", "Si", "Ge", "Ge", "Ge", "Si", "Ge"], "positions_A": [[0.0, 0.0, 0.688], [1.998, 0.0, 2.065], [1.998, 1.998, 3.441], [0.0, 1.998, 4.817], [0.0, 0.0, 6.194], [1.998, 0.0, 7.57], [1.998, 1.998, 8.946], [0.0, 1.998, 10.323], [0.0, 3.995, 0.688], [1.998, 3.995, 2.065], [1.998, 5.993, 3.441], [0.0, 5.993, 4.817], [0.0, 3.995, 6.194], [1.998, 3.995, 7.57], [1.998, 5.993, 8.946], [0.0, 5.993, 10.323], [3.995, 0.0, 0.688], [5.993, 0.0, 2.065], [5.993, 1.998, 3.441], [3.995, 1.998, 4.817], [3.995, 0.0, 6.194], [5.993, 0.0, 7.57], [5.993, 1.998, 8.946], [3.995, 1.998, 10.323], [3.995, 3.995, 0.688], [5.993, 3.995, 2.065], [5.993, 5.993, 3.441], [3.995, 5.993, 4.817], [3.995, 3.995, 6.194], [5.993, 3.995, 7.57], [5.993, 5.993, 8.946], [3.995, 5.993, 10.323]]}, "structure_after_relaxing": {"cell_A": [[7.99, 0.0, 0.0], [0.0, 7.99, 0.0], [0.0, 0.0, 11.018]], "symbols": ["Ge", "Ge", "Ge", "Si", "Si", "Ge", "Ge", "Ge", "Ge", "Ge", "Si", "Ge", "Si", "Si", "Si", "Ge", "Ge", "Ge", "Ge", "Ge", "Si", "Si", "Ge", "Ge", "Ge", "Si", "Si", "Ge", "Ge", "Ge", "Si", "Ge"], "positions_A": [[0.004, -0.017, 0.681], [1.989, -0.03, 2.094], [1.968, 1.989, 3.489], [-0.003, 2.0, 4.881], [-0.028, 0.01, 6.192], [1.994, -0.026, 7.542], [1.993, 2.025, 8.922], [-0.005, 1.999, 10.332], [-0.031, 4.015, 0.706], [1.994, 4.023, 2.1], [1.993, 5.999, 3.468], [-0.003, 5.989, 4.826], [0.025, 3.984, 6.198], [1.967, 4.021, 7.563], [1.989, 5.968, 8.911], [-0.005, 5.992, 10.27], [3.991, -0.014, 0.687], [6.001, -0.028, 2.093], [6.024, 2.025, 3.468], [4.0, 1.974, 4.861], [4.024, -0.016, 6.212], [5.997, -0.027, 7.54], [5.996, 1.967, 8.914], [3.999, 2.003, 10.327], [4.026, 4.01, 0.712], [5.997, 4.023, 2.1], [5.998, 5.968, 3.447], [4.0, 6.016, 4.803], [3.968, 4.011, 6.219], [6.023, 4.021, 7.562], [6.0, 6.02, 8.905], [3.999, 5.988, 10.265]]}}, "superlattice_before_relaxing": {"cell_A": [[7.99, 0.0, 0.0], [0.0, 7.99, 0.0], [0.0, 0.0, 33.824]], "symbols": ["Ge", "Ge", "Ge", "Ge", "Ge", "Ge", "Ge", "Ge", "Ge", "Ge", "Ge", "Ge", "Ge", "Sn", "Ge", "Ge", "Si", "Ge", "Ge", "Ge", "Ge", "Ge", "Sn", "Ge", "Ge", "Si", "Ge", "Ge", "Ge", "Sn", "Ge", "Si", "Ge", "Ge", "Ge", "Ge", "Ge", "Ge", "Ge", "Ge", "Si", "Ge", "Ge", "Ge", "Ge", "Si", "Ge", "Ge", "Ge", "Ge", "Ge", "Si", "Si", "Ge", "Ge", "Ge", "Ge", "Ge", "Si", "Ge", "Si", "Si", "Si", "Ge", "Ge", "Ge", "Ge", "Ge", "Si", "Si", "Ge", "Ge", "Ge", "Si", "Si", "Ge", "Ge", "Ge", "Si", "Ge", "Ge", "Ge", "Ge", "Si", "Ge", "Ge", "Si", "Ge", "Ge", "Ge", "Ge", "Ge", "Ge", "Si", "Si", "Ge"], "positions_A": [[0.014, 7.976, 0.788], [2.031, 7.969, 2.149], [2.006, 1.971, 3.564], [7.987, 1.958, 4.981], [0.012, 7.965, 6.473], [2.002, 7.983, 7.955], [2.004, 1.914, 9.472], [0.08, 1.978, 10.945], [7.978, 4.015, 0.775], [2.003, 4.015, 2.182], [2.002, 6.017, 3.571], [0.013, 6.026, 4.96], [0.025, 4.009, 6.299], [2.006, 3.997, 7.94], [2.03, 6.073, 9.485], [7.984, 6.022, 10.862], [3.983, 7.952, 0.763], [5.961, 7.984, 2.132], [5.984, 2.001, 3.542], [3.999, 1.961, 4.986], [3.982, 7.97, 6.468], [5.988, 7.904, 7.866], [5.989, 1.92, 9.449], [3.918, 1.951, 10.968], [4.008, 4.04, 0.752], [5.988, 4.0, 2.161], [5.988, 5.988, 3.55], [3.982, 6.022, 4.967], [3.97, 4.004, 6.293], [5.985, 4.09, 7.847], [5.957, 6.081, 9.471], [3.997, 6.048, 10.886], [0.014, 7.976, 12.319], [2.031, 7.969, 13.68], [2.006, 1.971, 15.095], [7.987, 1.958, 16.512], [7.978, 4.015, 12.306], [2.003, 4.015, 13.713], [2.002, 6.017, 15.102], [0.013, 6.026, 16.491], [3.983, 7.952, 12.294], [5.961, 7.984, 13.663], [5.984, 2.001, 15.073], [3.999, 1.961, 16.517], [4.008, 4.04, 12.284], [5.988, 4.0, 13.692], [5.988, 5.988, 15.081], [3.982, 6.022, 16.498], [0.004, 7.973, 17.978], [1.989, 7.961, 19.39], [1.968, 1.989, 20.786], [7.987, 2.0, 22.177], [7.962, 0.01, 23.489], [1.994, 7.964, 24.839], [1.993, 2.025, 26.218], [7.985, 1.999, 27.629], [7.959, 4.015, 18.003], [1.994, 4.023, 19.397], [1.993, 5.999, 20.764], [7.987, 5.989, 22.123], [0.025, 3.984, 23.494], [1.967, 4.021, 24.859], [1.989, 5.968, 26.208], [7.986, 5.992, 27.567], [3.991, 7.977, 17.984], [6.001, 7.962, 19.39], [6.024, 2.025, 20.765], [4.0, 1.974, 22.157], [4.024, 7.974, 23.508], [5.997, 7.963, 24.837], [5.996, 1.967, 26.211], [3.999, 2.003, 27.623], [4.026, 4.01, 18.009], [5.997, 4.023, 19.397], [5.998, 5.968, 20.744], [4.0, 6.016, 22.1], [3.968, 4.011, 23.515], [6.023, 4.021, 24.859], [6.0, 6.02, 26.201], [3.999, 5.988, 27.561], [0.004, 7.973, 28.996], [1.989, 7.961, 30.408], [1.968, 1.989, 31.804], [7.987, 2.0, 33.195], [7.959, 4.015, 29.021], [1.994, 4.023, 30.415], [1.993, 5.999, 31.783], [7.987, 5.989, 33.141], [3.991, 7.977, 29.002], [6.001, 7.962, 30.408], [6.024, 2.025, 31.783], [4.0, 1.974, 33.175], [4.026, 4.01, 29.027], [5.997, 4.023, 30.415], [5.998, 5.968, 31.762], [4.0, 6.016, 33.118]]}, "superlattice_after_relaxing": {"cell_A": [[7.99, 0.0, 0.0], [0.0, 7.99, 0.0], [0.0, 0.0, 33.824]], "symbols": ["Ge", "Ge", "Ge", "Ge", "Ge", "Ge", "Ge", "Ge", "Ge", "Ge", "Ge", "Ge", "Ge", "Sn", "Ge", "Ge", "Si", "Ge", "Ge", "Ge", "Ge", "Ge", "Sn", "Ge", "Ge", "Si", "Ge", "Ge", "Ge", "Sn", "Ge", "Si", "Ge", "Ge", "Ge", "Ge", "Ge", "Ge", "Ge", "Ge", "Si", "Ge", "Ge", "Ge", "Ge", "Si", "Ge", "Ge", "Ge", "Ge", "Ge", "Si", "Si", "Ge", "Ge", "Ge", "Ge", "Ge", "Si", "Ge", "Si", "Si", "Si", "Ge", "Ge", "Ge", "Ge", "Ge", "Si", "Si", "Ge", "Ge", "Ge", "Si", "Si", "Ge", "Ge", "Ge", "Si", "Ge", "Ge", "Ge", "Ge", "Si", "Ge", "Ge", "Si", "Ge", "Ge", "Ge", "Ge", "Ge", "Ge", "Si", "Si", "Ge"], "positions_A": [[-0.013, 8.014, 0.692], [2.019, 8.001, 2.074], [1.999, 1.957, 3.564], [7.989, 1.95, 4.991], [0.017, 7.96, 6.479], [2.004, 7.98, 7.962], [2.006, 1.909, 9.481], [0.084, 1.968, 10.963], [7.956, 3.968, 0.77], [1.991, 3.983, 2.172], [1.994, 6.031, 3.511], [0.025, 6.034, 4.946], [0.03, 4.014, 6.296], [2.009, 3.997, 7.947], [2.032, 6.077, 9.496], [7.987, 6.029, 10.878], [4.008, 7.987, 0.723], [5.972, 7.989, 2.109], [5.992, 1.988, 3.551], [3.997, 1.953, 4.983], [3.979, 7.965, 6.465], [5.987, 7.901, 7.868], [5.99, 1.918, 9.458], [3.916, 1.941, 10.984], [4.029, 3.997, 0.8], [5.999, 3.991, 2.191], [5.996, 5.996, 3.543], [3.97, 6.03, 4.939], [3.966, 4.009, 6.281], [5.983, 4.093, 7.846], [5.957, 6.084, 9.482], [3.996, 6.057, 10.901], [0.022, 7.972, 12.364], [2.036, 7.959, 13.757], [2.012, 2.012, 15.127], [7.977, 2.015, 16.516], [7.983, 4.017, 12.31], [2.008, 4.025, 13.718], [2.009, 5.977, 15.178], [-0.022, 5.977, 16.531], [3.976, 7.949, 12.333], [5.958, 7.985, 13.704], [5.978, 2.035, 15.082], [4.009, 2.019, 16.549], [4.005, 4.043, 12.281], [5.985, 4.001, 13.675], [5.982, 5.955, 15.091], [4.018, 5.972, 16.564], [-0.017, 7.991, 17.916], [1.982, 7.972, 19.336], [1.963, 1.982, 20.77], [7.989, 1.999, 22.171], [7.962, 0.008, 23.477], [1.993, 7.963, 24.828], [1.991, 2.026, 26.212], [7.986, 1.997, 27.635], [7.959, 3.997, 17.969], [1.988, 4.013, 19.379], [1.989, 6.007, 20.726], [7.989, 5.992, 22.101], [0.027, 3.988, 23.481], [1.966, 4.024, 24.851], [1.987, 5.969, 26.202], [7.987, 5.996, 27.568], [4.011, 7.995, 17.949], [6.007, 7.975, 19.37], [6.029, 2.026, 20.76], [3.998, 1.972, 22.144], [4.024, 7.972, 23.494], [5.997, 7.962, 24.826], [5.997, 1.965, 26.206], [3.997, 2.002, 27.621], [4.027, 3.992, 18.002], [6.003, 4.011, 19.379], [6.002, 5.968, 20.714], [3.998, 6.02, 22.071], [3.966, 4.015, 23.499], [6.023, 4.024, 24.85], [6.001, 6.024, 26.197], [3.997, 5.991, 27.555], [0.01, 7.97, 29.015], [1.996, 7.958, 30.445], [1.977, 2.011, 31.824], [7.974, 2.015, 33.177], [7.957, 4.018, 29.027], [2.001, 4.028, 30.415], [2.003, 5.979, 31.817], [7.977, 5.971, 33.146], [3.984, 7.975, 29.008], [5.993, 7.958, 30.414], [6.014, 2.027, 31.779], [4.012, 1.989, 33.207], [4.027, 4.014, 29.019], [5.989, 4.028, 30.418], [5.986, 5.965, 31.777], [4.007, 6.0, 33.176]]}, "run_times": ["r²SCAN+rVV10 relaxation of a strained layer in VASP, 2 runs (32 atoms): 1,752 to 1,832 s each on 16 vCPUs (AMD EPYC, Intel Xeon).", "r²SCAN and HSE06 levels of a strained layer in VASP, 2 runs (32 atoms): 2,561 to 2,584 s each on 16 vCPUs (AMD EPYC).", "r²SCAN levels of a strained layer, without and with spin–orbit coupling, in VASP, 2 runs (32 atoms): 534 to 914 s each on 16 vCPUs (AMD EPYC).", "r²SCAN relaxation of the superlattice in VASP (96 atoms): 1,166 s on 60 vCPUs (AMD EPYC)."]}